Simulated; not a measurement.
{"formula": "SrSn2P2", "space_group": "R-3m", "property": "orbital make-up of the electronic states", "method": {"name": "r²SCAN+rVV10, with Löwdin's projections of the states", "program": "our DFT code", "known_error": "In our tests on 61 crystals, our DFT code and VASP agreed within 0.05 eV on a centre and 1 point on a share nine times in ten, but another choice of orbitals often changes a share by 10 to 60% of itself, and typically moves a centre by 0.1 eV, or by 0.3 for an early metal's d and 0.7 for a metal's p."}, "notes": ["Our DFT code projects the states on free atoms' orbitals, made orthogonal by Löwdin's method, and our own script averages over energy, so counts and shares are approximate.", "A shell's centre is the mean energy of the middle 80% of its filled states, over all its element's atoms, and its marks are the means around their 10% and 90% points. Its count includes its share of the bonds, so a formally empty shell has one too.", "Energies are from the Fermi level, and states are counted down to −17 eV. A shell may have gaps between its marks, so its centre is a mean and needn't be a level. Weight in a distant band can pull a mark far out, and the centre too.", "Densities of states are of both spins, and are converged to about 5%, except beside narrow peaks and in dips. Those at the Fermi level are averaged over about 0.1 eV, so beside a steep edge they take in its tail.", "The rest of the states lies in shells that aren't named, such as most elements' outer s, or in no orbital, as between the atoms. Most metals' empty p shells aren't projected on, so their neighbours' counts and shares take in part of that weight.", "The empty d shell of Sr is projected on for the shares, and not for the counts.", "The d shell of Sr is wide enough to take in part of the neighbours' states, so its weight at the Fermi level can be too high.", "These states are calculated without spin–orbit coupling, which would split Sn 5p."], "caution": "The crystal's structure or ground state is in some doubt; see the notes after the results.", "values": {"filled_shells": {"Sn 5s": {"electrons_per_atom": 1.6, "centre_eV": -7.37, "lower_mark_eV": -11.8, "upper_mark_eV": -1.9}, "Sn 5p": {"electrons_per_atom": 2.2, "centre_eV": null, "lower_mark_eV": null, "upper_mark_eV": -2.2}, "P 3p": {"electrons_per_atom": 4.1, "centre_eV": -3.63, "lower_mark_eV": -6.8, "upper_mark_eV": -1.9}}, "states_at_the_fermi_level_per_eV_per_atom": 0.029, "mean_states_per_eV_per_atom_in_ranges_from_the_fermi_level": {"−1.5 to 0 eV": 0.12, "−0.3 to 0 eV": 0.028, "0 to 0.3 eV": 0.09, "0 to 1.5 eV": 0.66}, "shares_at_the_fermi_level_percent": {"P 3p": 26, "Sn 5p": 21, "Sr 4d": 15, "Sn 5s": 15, "the rest": 22}, "states_at_the_fermi_level_per_eV_per_atom_of_its_element": {"Sr 4d": 0.022, "Sn 5s": 0.011, "Sn 5p": 0.015, "P 3p": 0.019}}, "structure": {"cell": {"a": 4.112, "c": 26.363}, "sites": [["Sr", "3a", 0, 0, 0], ["Sn", "6c", 0, 0, 0.2104], ["P", "6c", 0, 0, 0.4069]], "relaxed_in": "r²SCAN+rVV10", "starting_structure": "a calculated one, made by putting other elements into a structure from the Materials Project or the Crystallography Open Database and relaxing it with the learned potential PET-OMat"}, "ground_state": {"method": "r²SCAN+rVV10", "program": "our DFT code", "energy_above_hull_meV_per_atom": 0, "magnetic_order": "none"}, "notes_on_the_results": {"notes": ["Part of Sn 5p lies far down, among the s bands, which pull its lower mark down to −10.9 eV, and can pull its centre too, which comes out at −4.76 eV, so neither is given as a value.", "Within 1.5 eV of the Fermi level the density of states, per eV and atom and averaged over about 0.1 eV, is highest (1.50) at the upper end of that range. Within 1.5 eV of the Fermi level it is lowest (0.018) at −0.05 eV.", "The remaining notes are on the crystal's structure and ground state.", "The ground state's bands, in r²SCAN+rVV10, touch or overlap only slightly, and that functional can close a real gap."]}, "run_times": {"this_property": ["Our DFT code, r²SCAN+rVV10 single point with density of states, 2 runs (5 atoms, 10×10×10 k-mesh, 19×19×19 k-mesh for the density of states): 18 to 19 s each on 16 vCPUs (AMD EPYC).", "Of these, the runs added for the analysis of the shells (methods run: r²SCAN+rVV10) used 5.1 vCPU-minutes.", "Of these, the runs added for the analysis of the Fermi level (methods run: r²SCAN+rVV10) used 4.8 vCPU-minutes.", "A calculation may also rest on runs that weren't added for it."]}}